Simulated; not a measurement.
{"step": "CH3C(C)C(CH)CH2* + O* → CH3C(C)C(C)CH2* + OH*", "face": "Ru(10-15)", "about": "Part of a network of reactions for the thermal atomic layer deposition of Ru on itself. The slab was cut from the crystal at rev-vdW-DF2's lattice (a = 2.711, c = 4.276 Å), and is 7.2 Å thick, with its lowest 50% of atoms held. It has narrow (0001) terraces, between steps of both close-packed sorts. In rev-vdW-DF2's tests of this slab with Cl, CO and an adatom, a finer k-mesh than the energies' moved an energy of adsorption by up to 0.01 eV (0.6%), a wider cell (where the site was the same) by 0.01 eV (0.6%), and more held layers by 0.13 eV (7.0%), where the percentages are of those energies' mean size.", "method": "Plane-wave PAW DFT in our DFT code. rev-vdW-DF2 made the structures and vibrations, from starts that learned potentials proposed, and r²SCAN+rVV10, optB88-vdW and RPBE are single points on those structures. optB88-vdW is close kin to rev-vdW-DF2, so their agreement shows little, and RPBE has no dispersion, so it binds large fragments too weakly. A star marks what is adsorbed. Each fragment is alone in its cell on a clean face, where a film that grows is crowded and rough. Energies are electronic, with no zero-point energy unless they say so. The slab is Ru80, with its lowest 40 atoms held, in a cell of 1.35 nm² by 25 Å, with a dipole correction. Its k-mesh is 2×2 shifted for structures and 3×3 for energies, which are extrapolated from a Gaussian smearing of 0.2 eV. Each energy had a search for lower electronic states. rev-vdW-DF2's also tested for a magnet, and the other methods have spin only where it found one. Wavenumbers are with the slab held still, so by the reduced mass the stretch of a bond to one of its atoms is too low, by up to about half where that atom is much the lighter. Reactants and products are each at their lowest found, and apart, from runs that aren't among those timed here. Atoms count as bonded within 1.22 times the sum of their covalent radii plus 0.1 Å, and hollows of different stacking aren't told apart.", "search": "The learned potential PET-MAD began 18 scans and 40 guesses with the bonds half made, and refined the lowest, which it also tried at 24 other places. Another learned potential climbed from 32 copies of the lowest tops. DFT tried 2 of the lowest paths, and a lower one may exist. Moves between sites and conformers are taken to be faster than the step. One calculator jumped between all these structures, which is the likely cause of any warning on its trajectory's energy.", "known_errors": ["Against 15 barriers of small molecules on Ru, Rh, Ir and NiAl, derived from measurements (three are those of functionals that match molecular beams, one of them RPBE), the mean absolute error was 0.41 eV (46% of the mean size) in rev-vdW-DF2, 0.50 (55%) in r²SCAN+rVV10, 0.35 (39%) in optB88-vdW and 0.16 (18%) in RPBE. On average rev-vdW-DF2 put the 7 from the gas 0.56 eV (77%) too low, the 5 splittings on the surface 0.29 eV (31%) too low and the 3 recombinations 0.28 eV (22%) too high. In rev-vdW-DF2, 29 differences between them of over 0.2 eV (0.87 on average) were 58% off, and 86% had the right sign. So rev-vdW-DF2 missed our pass mark (0.2 eV and 25%, with differences under 50% off and 85% right in sign). RPBE met it. Trends between faces are barely tested. No measured case had a halogen, a precursor or a large ligand, or was on Mo or a silicide.", "A random 162 steps were searched again on PET-MAD alone, about three times as hard and from another seed. In rev-vdW-DF2 its top was over 0.1 eV lower (about 14% of a typical barrier) in 24, and that much higher in 11. Only 10 of the lower ones were converged saddles that lead to the products, and those were at most 0.5 eV lower.", "As a test of the program alone, VASP made r²SCAN+rVV10 single points on the same structures for 1099 steps of smaller fragments without spin. Its barriers differed from our DFT code's by a mean 0.004 eV (0.6% of their mean size), and by at most 0.03."], "outcome": "The top is a saddle that was converged on DFT's forces, with a negative curvature along its mode. DFT relaxations from its two sides gave the structures before and after it. Those could stop at 0.05 eV/Å, so either may be a shelf and no true minimum.", "top_above_the_reactants_eV": {"rev-vdW-DF2": 1.4, "r²SCAN+rVV10": 1.5, "optB88-vdW": 1.35, "RPBE": 1.48, "range": "0.15 eV, 10% of their mean size (0.15 eV without RPBE)"}, "reaction_energy_eV": {"rev-vdW-DF2": -0.43, "r²SCAN+rVV10": -0.43, "optB88-vdW": -0.48, "RPBE": -0.5, "range": "0.07 eV, 15% of their mean size (0.05 eV without RPBE)", "signs": "agree"}, "rates": {"about": "By transition-state theory, at kT/h over the highest in free energy of the top and the two sides, with no tunnelling, diffusion or count of equivalent paths. Where two fragments meet, a constant is per site, and is to be multiplied by both coverages. The adsorbate's atoms vibrate harmonically on a rigid slab, with imaginary modes and those under 50 cm⁻¹ raised to that, which understates the entropy of what is loosely bound.", "°C": [200, 300, 400], "forward": {"rev-vdW-DF2_zero_point_change_to_the_top_eV": -0.05, "rev-vdW-DF2_prefactor_over_the_top_at_300_°C_per_s": "5.0e+12", "log10_rate_constant_per_s": {"rev-vdW-DF2": [-1.7, 0.8, 2.6], "r²SCAN+rVV10": [-2.8, 0.0, 1.9], "optB88-vdW": [-1.1, 1.3, 3.0], "RPBE": [-2.5, 0.2, 2.1], "range": [1.7, 1.3, 1.1], "range_without_RPBE": [1.7, 1.3, 1.1]}}, "backward": {"rev-vdW-DF2_zero_point_change_to_the_top_eV": -0.13, "rev-vdW-DF2_prefactor_over_the_top_at_300_°C_per_s": "2.2e+12", "log10_rate_constant_per_s": {"rev-vdW-DF2": [-5.7, -2.6, -0.4], "r²SCAN+rVV10": [-6.9, -3.5, -1.1], "optB88-vdW": [-5.8, -2.6, -0.4], "RPBE": [-7.3, -3.9, -1.5], "range": [1.6, 1.3, 1.1], "range_without_RPBE": [1.2, 0.9, 0.7]}}}, "in_rev-vdW-DF2": {"apart": {"CH3C(C)C(CH)CH2*": "C to 4 Ru; C to 1 Ru (×3); C to 3 Ru; H to 1 Ru", "O*": "O to 2 Ru", "CH3C(C)C(C)CH2*": "C to 3 Ru; C to 1 Ru (×3); C to 4 Ru", "OH*": "O to 2 Ru"}, "along_the_path": {"before": {"eV_against_the_top_on_the_structures_mesh": -0.94, "parting_C8–H9_Å": 1.15, "forming_H9–O13_Å": 2.85, "bonded": "C to 3 Ru (×2); C to 1 Ru (×3); O to 2 Ru"}, "top": {"eV_against_the_top_on_the_structures_mesh": 0.0, "parting_C8–H9_Å": 1.34, "forming_H9–O13_Å": 1.36, "bonded": "C to 3 Ru (×2); C to 1 Ru (×3); O to 1 Ru"}, "after": {"eV_against_the_top_on_the_structures_mesh": -1.36, "parting_C8–H9_Å": 3.41, "forming_H9–O13_Å": 0.98, "bonded": "C to 3 Ru (×2); C to 1 Ru (×3); O to 2 Ru"}}, "at_the_top": {"bonds_to_the_slab_Å": {"C1–Ru(s)": [1.98, 2.04, 2.1], "C2–Ru(s)": [2.31], "C7–Ru(s)": [2.42], "C8–Ru(s)": [2.0, 2.16, 2.19], "C10–Ru(s)": [2.11], "O13–Ru(s)": [1.81]}, "own_bonds_Å": {"C1–C2": 1.43, "C2–C3": 1.5, "C2–C7": 1.48, "C7–C8": 1.47, "C8–H9": 1.34, "C7–C10": 1.47}, "bader_charge_e": -1.64, "bader_charges_e": {"C1": -0.48, "C2": -0.06, "C3": 0.03, "C7": -0.05, "C8": -0.57, "C10": -0.2, "O13": -0.83}, "work_function_eV": {"clean": 4.87, "with_it": 4.79}, "d_band_centre_of_the_bonded_atoms_when_clean_eV": -1.45, "largest_move_of_a_slab_atom_Å": 0.13, "wavenumbers_cm-1": "1373i 115 121 180 226 244 272 299 313 346 393 447 468 546 566 577 594 679 713 765 930 950 971 998 1008 1075 1096 1199 1239 1312 1348 1369 1417 1429 2918 2939 2979 3013 3021", "structure_Å": "C1 0.00 0.00 0.79; C2 1.10 0.75 1.30; C3 0.99 1.75 2.42; H4 1.34 1.30 3.37; H5 -0.05 2.06 2.54; H6 1.60 2.65 2.22; C7 2.40 0.11 0.97; C8 2.25 -1.13 0.19; H9 3.09 -1.98 0.79; C10 3.66 0.54 1.58; H11 4.18 -0.25 2.14; H12 3.58 1.47 2.16; O13 4.22 -2.46 1.39; Ru(s) 0.45 -1.38 -0.65; Ru(s) 0.23 1.43 -0.73; Ru(s) -1.82 -0.18 0.02; Ru(s) 2.57 0.30 -1.44; Ru(s) 2.86 -2.41 -1.43; Ru(s) 4.91 0.59 -0.12; Ru(s) 5.21 -2.21 -0.11"}}, "run_times": ["a search for a fragment's poses with the learned potential PET-MAD (92 atoms): 769 s on 16 vCPUs (Intel Xeon).", "a search for a step's saddles with the learned potential PET-MAD (93 atoms): 2,622 s on 16 vCPUs (Intel Xeon).", "rev-vdW-DF2 search for a saddle and its ends in our DFT code, with the learned potential PET-MAD choosing the steps (93 atoms): 1,555 s on 16 vCPUs (Intel Xeon).", "rev-vdW-DF2 relaxation of a slab in our DFT code (80 atoms): 45 s on 16 vCPUs (AMD EPYC).", "rev-vdW-DF2 single point on a slab in our DFT code, with a search for lower electronic states, 3 runs (80 to 93 atoms): 31 to 1,394 s each on 16 vCPUs (AMD EPYC, Intel Xeon).", "r²SCAN+rVV10 single point on a slab in our DFT code, with a search for lower electronic states, 2 runs (80 to 93 atoms): 170 to 356 s each on 16 vCPUs (AMD EPYC, Intel Xeon).", "optB88-vdW single point on a slab in our DFT code, with a search for lower electronic states, 2 runs (80 to 93 atoms): 45 to 92 s each on 16 vCPUs (AMD EPYC).", "RPBE single point on a slab in our DFT code, with a search for lower electronic states, 2 runs (80 to 93 atoms): 39 to 66 s each on 16 vCPUs (AMD EPYC, Intel Xeon).", "searches for saddles and their ends with a learned potential, and not DFT (93 atoms): 22 s on one shared H100.", "rev-vdW-DF2 force constants of an adsorbate by finite differences in our DFT code, 3 runs (93 atoms): 522 to 1,579 s each on 16 vCPUs (AMD EPYC, Intel Xeon)."]}